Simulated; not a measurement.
{"title": "H₂O adding across the Si–N back bond (to *NH) of (*N)₂(*NH)SiF, on β-Si₃N₄(0001) with 6.0 NH₂ and 6.0 NH per nm² (strained by -2%)", "sort": "addition across a back bond", "process": "chemical etching, by neutral molecules or atoms in a vacuum, with no ions, light or solvent", "equation": "(*N)₂(*NH)SiF + H₂O(g) → (*N)₂SiF(OH)···*NH₂", "notation": "A star marks an atom that is bound to the rest of the solid, a dot a dangling bond, and (g) one molecule or atom in the gas.", "surface": "β-Si₃N₄(0001) with 6.0 NH₂ and 6.0 NH per nm². The slab was compressed by 2% along both directions of its plane, and its held atoms kept their heights. On the reacting Si atom, F took the place of NH₂.", "molecules": ["H₂O, water"], "series": [{"series": "A molecule breaks one of a surface atom's bonds (the proton's relay: none; the surface: β-Si₃N₄(0001) with 6.0 NH₂ and 6.0 NH per nm²; the site: 1; the bond: to *NH (a back bond); the atom's end groups: F; the atom's bonds to the solid: 3; the strain, in %: -2)", "what_changes": "the etchant", "here": "H₂O"}, {"series": "A molecule breaks one of a surface atom's bonds (the etchant: H₂O; the proton's relay: none; the surface: β-Si₃N₄(0001) with 6.0 NH₂ and 6.0 NH per nm²; the site: 1; the bond: to *NH (a back bond); the atom's end groups: F; the atom's bonds to the solid: 3)", "what_changes": "the strain, in %", "here": "-2"}], "method": {"slab": "The slab was cut from the bulk crystal, with five atomic planes. Its lowest layers are held at the bulk's places, and their cut bonds are capped with H. Its top was annealed with the learned potential PET-MAD-S 1.6, and r²SCAN+rVV10 then chose among several forms. For this record DFT relaxed all but the 60 held atoms of the slab's 157 (Si₄₅N₆₈H₄₃F), in a periodic cell of 12.89 by 12.89 Å at 120° (1.44 nm²) that is 25 Å high. The cell's sides and the held atoms' places were set beforehand, with our DFT code, another plane-wave PAW code.", "dft": "Plane-wave PAW DFT in VASP 6.6.1, with a cutoff of 500 eV, the Γ point alone, Gaussian smearing of 0.01 eV and a dipole correction. Each gas is one molecule in a box, at the same cutoff. The PAW datasets are VASP's F_GW_new, H_GW, N_GW_new, O_GW_new and Si, whose projectors are applied in real space on slabs. Structures were converged on r²SCAN+rVV10's own forces, to 0.03 eV/Å unless a doubt says otherwise, by our optimiser, in which a learned potential only chooses the next point. Each energy is then a single point from a fresh start, with its total moment held at a whole number. Where a closed shell on a slab had orbitals that polarise easily, or a narrow gap, a start with opposed moments was tried too, and a triplet if that won, if the gap was narrow or, in r²SCAN+rVV10, if one atom had filled and empty levels close together. A molecule with a small gap was tried at other total moments. Other methods began from r²SCAN+rVV10's moments, and on a slab kept an open shell's total. The lowest state is given, and that search can miss a lower one. The values in HSE06-D3(BJ), rev-vdW-DF2 and RPBE are such single points on r²SCAN+rVV10's structures, and not those methods' own minima or saddles. RPBE has no dispersion term, so can put a state that dispersion binds, as it does a large adsorbed molecule, far too high. Short launches in RPBE start each run, seed its spins, and print the charges of r²SCAN+rVV10's orbitals, which they then hold still. Their energies and forces, of which VASP can warn, aren't used. HSE06's exact exchange is on VASP's coarser grid (PRECFOCK = Fast), which by an estimate puts about 1% of such cases off by 0.02 to 0.05 eV, or over 10% of a small value.", "search": "Paths were searched with the potential PET-MAD (PET-MAD-S 1.6, learned from r²SCAN without spin), with D3(BJ) added. From 1 choice of reacting atoms it relaxed 177 poses with the bonds half made, tried to climb from 26 of them to saddles, and drove the bonds from 16 other starts, and found 42 paths, repeats included. 3 of the lowest paths were then tried in DFT. The record gives one that runs downhill from the gas if there is one, and otherwise the lowest, preferring those without side reactions. Each saddle has a negative curvature in DFT, and was followed down on both sides. A lower path, or another reaction altogether, may exist. Any barrier between the gas and the path's start wasn't searched for in DFT. Beside those counts, a second search from 36 new starts, with another learned potential, offered DFT one further path. The path that is given came from it. The lowest product was also sought by a second search, from new starts.", "clusters": "A value “on a cluster” is the slab's in HSE06-D3(BJ), plus the named method's less HSE06-D3(BJ)'s on H10FN3OSi2, which is cut from each structure around the reacting atoms, with H on its 7 cut bonds. A gas is its own cluster. Those runs are PySCF's, all-electron and scalar-relativistic (X2C), with density fitting and no counterpoise correction. The functionals are in x2c-TZVPPall with added diffuse functions, and the VV10 and rVV10 terms are evaluated on densities that were converged without them. CCSD(T) is on restricted Hartree–Fock orbitals in x2c-TZVPPall, with a frozen core, and without the empty natural orbitals that MP2 and HSE06 hardly fill. MP2 adds those orbitals and the step to x2c-QZVPPall with diffuse functions, without extrapolating. Whatever the cluster leaves out, such as most of a molecule's binding by dispersion, stays the hybrid's. As a test of the cut, the change from r²SCAN+rVV10 to HSE06-D3(BJ) in the barrier differs by 0.02 eV between cluster and slab, or 1% of that value. In six steps of deposition, ωB97M-V's values on a cluster lay a mean 0.07 eV (6%) from its values on the whole slab in our DFT code, mostly binding more, and 0.19 eV (25%) for one adsorption.", "zero_point_terms": "They are harmonic, from the vibrations of 10 atoms at and around the reacting bonds, with all the others held. DFT's are from central differences of 0.03 Å, which soften the turning of an X–H, so that a free H₂'s or HF's reads up to about 200i cm⁻¹. "}, "known_errors": ["Where 17 saddles from the same search were set against experiments, mostly for small molecules on silicon and metals, r²SCAN+rVV10's energy from the gas was off by 0.38 eV on average (70% of their mean size), and too low in 16. Against seven measured activation energies of eliminations from silanes, halodisilanes and germanes in the gas, r²SCAN+rVV10 with zero-point terms was off by 0.18 eV on average (8%), and missed our mark on the changes between like reactions (0.28 eV off, or about 100% of their mean size). On those molecules ωB97M-V (7%) and CCSD(T) (5%) met our marks. The highest step of one atom's removal didn't predict the measured activation energies of eight whole etches of Si and SiO₂, and missed our mark. Three of those, all by halogens or their atoms, had a stage for which no path to a stable product was found, and the other five were off by 0.8 eV on average (about 80%). These checks, and any counts of repeated searches, are from calculations in our DFT code, another code. The quickest 26 of 28 steps that were searched afresh in both codes had the same sort of outcome, though in one a search found only a part of the path. Their r²SCAN+rVV10 barriers and other energies differed by a mean 0.018 eV (under 2%), and by at most 0.05 eV but for two reaction energies (0.13 and 0.28 eV), whose searches probably found different products. The other 2 weren't compared.", "In a random 44 steps with a whole barrier, a harder search from another seed moved that by a mean 0.04 eV (3%), and lowered no highest saddle by over 0.05 eV, but in two it found only a barrier 0.3 or 0.5 eV (5 or 48%) higher. Of eight with a partial or stray path, it lowered one by 1.05 eV (75% of those barriers' mean). Of 11 with no barrier, it gave a saddle in one. ", "Energies are electronic ones, extrapolated to no smearing, with no zero-point, thermal or entropy terms and no spin–orbit coupling. They hold for this slab and coverage, and the slab's size wasn't varied for this case."], "doubts": ["The crystal's own narrow channels run straight through the slab, to its held back."], "reacting_bonds": {"mechanism_searched": "The reacting Si atom gains OH, and its N gains H. The learned potential found no product in which those two stay apart, so they may keep a dative bond (···).", "site_and_mechanism": "directly", "bonds_to_form": ["Si85–O158", "N99–H159"], "bonds_to_break": ["O158–H159"], "bonds_free_to_break_or_stay": ["Si85–N99"]}, "outcome": "One saddle was found on the path.", "values": [{"quantity": "barrier", "definition": "The energy of the saddle less that of the adsorbed complex. The path itself starts 0.09 eV above the latter, and no barrier between those two was calculated.", "eV": {"r²SCAN+rVV10": 1.75, "CCSD(T) on a cluster": 1.99, "HSE06-D3(BJ)": 1.85, "rev-vdW-DF2": 1.73, "RPBE": 2.24, "ωB97M-V on a cluster": 1.92}, "agreement": "The slab's 3 methods with dispersion span 0.12 eV, or 7% of r²SCAN+rVV10's value.", "zero_point_term_to_add_eV": {"r²SCAN+rVV10": -0.06}}, {"quantity": "saddle's energy from the gas", "definition": "The energy of the saddle less that of the reactants apart. It's negative where the saddle lies below the gas's level.", "eV": {"r²SCAN+rVV10": 1.3, "CCSD(T) on a cluster": 1.58, "HSE06-D3(BJ)": 1.43, "rev-vdW-DF2": 1.3, "RPBE": 2.09, "ωB97M-V on a cluster": 1.5}, "agreement": "The slab's 3 methods with dispersion agree on the sign, and span 0.13 eV, or 10% of r²SCAN+rVV10's value. RPBE, without dispersion, has the same sign as r²SCAN+rVV10.", "zero_point_term_to_add_eV": {"r²SCAN+rVV10": 0.01}}, {"quantity": "reverse barrier", "definition": "The energy of the saddle less that of the path's end.", "eV": {"r²SCAN+rVV10": 0.7, "CCSD(T) on a cluster": 0.84, "HSE06-D3(BJ)": 0.71, "rev-vdW-DF2": 0.67, "RPBE": 0.77, "ωB97M-V on a cluster": 0.8}, "agreement": "The slab's 3 methods with dispersion span 0.04 eV, or 6% of r²SCAN+rVV10's value.", "zero_point_term_to_add_eV": {"r²SCAN+rVV10": -0.14}}, {"quantity": "adsorption energy", "definition": "The energy of the adsorbed complex less that of the reactants apart. It's negative where the gas binds, before it reacts. Only places near the reacting sites were searched.", "eV": {"r²SCAN+rVV10": -0.46, "CCSD(T) on a cluster": -0.41, "HSE06-D3(BJ)": -0.42, "rev-vdW-DF2": -0.42, "RPBE": -0.15, "ωB97M-V on a cluster": -0.42}, "agreement": "The slab's 3 methods with dispersion agree on the sign, and span 0.04 eV, or 9% of r²SCAN+rVV10's value. RPBE, without dispersion, has the same sign as r²SCAN+rVV10.", "zero_point_term_to_add_eV": {"r²SCAN+rVV10": 0.07}}, {"quantity": "reaction energy", "definition": "The energy of the path's end less that of the reactants apart. It's negative where the step releases energy. The product is the minimum in which this path ends, and may not be the lowest.", "eV": {"r²SCAN+rVV10": 0.59, "CCSD(T) on a cluster": 0.74, "HSE06-D3(BJ)": 0.72, "rev-vdW-DF2": 0.64, "RPBE": 1.31, "ωB97M-V on a cluster": 0.7}, "agreement": "The slab's 3 methods with dispersion agree on the sign, and span 0.13 eV, or 22% of r²SCAN+rVV10's value. RPBE, without dispersion, has the same sign as r²SCAN+rVV10.", "zero_point_term_to_add_eV": {"r²SCAN+rVV10": 0.15}}], "rate_constants": {"about": "log₁₀ of rates in s⁻¹ over one saddle at one site, by harmonic transition-state theory. Each takes its method's energies, and r²SCAN+rVV10's quantum vibrations of the atoms that the zero-point terms cover, with those under 50 cm⁻¹ raised to that. The spread is that of the methods with dispersion. It isn't the whole error, since tunnelling, other paths, anharmonic motion and the other atoms' entropy are left out. None is given where a barrier is too low for the theory, or from a molecule that the method binds by under 3kT. They haven't been checked against measurements, and aren't rates of growth or etching.", "tables": [{"of": "From the gas over the saddle. It's for a free site and an ideal gas at 1 Torr, and holds while adsorbed molecules mostly desorb again. None is given where they would mostly fill the site.", "rates": [{"celsius": 25, "log10_per_second": {"r²SCAN+rVV10": -19.9, "CCSD(T) on a cluster": -24.8, "HSE06-D3(BJ)": -22.2, "rev-vdW-DF2": -20.1, "RPBE": -33.3, "ωB97M-V on a cluster": -23.4}, "spread_in_decades": 4.9}, {"celsius": 250, "log10_per_second": {"r²SCAN+rVV10": -10.8, "CCSD(T) on a cluster": -13.5, "HSE06-D3(BJ)": -12.1, "rev-vdW-DF2": -10.8, "RPBE": -18.4, "ωB97M-V on a cluster": -12.7}, "spread_in_decades": 2.7}, {"celsius": 600, "log10_per_second": {"r²SCAN+rVV10": -5.8, "CCSD(T) on a cluster": -7.4, "HSE06-D3(BJ)": -6.6, "rev-vdW-DF2": -5.8, "RPBE": -10.3, "ωB97M-V on a cluster": -7.0}, "spread_in_decades": 1.6}]}, {"of": "From the adsorbed complex over the saddle. The molecule can desorb instead, so this doesn't rank gases by how readily they react.", "rates": [{"celsius": 25, "log10_per_second": {"r²SCAN+rVV10": -17.1, "CCSD(T) on a cluster": -21.1, "HSE06-D3(BJ)": -18.8, "rev-vdW-DF2": -16.7, "RPBE": -25.4, "ωB97M-V on a cluster": -20.0}, "spread_in_decades": 4.4}, {"celsius": 250, "log10_per_second": {"r²SCAN+rVV10": -5.2, "CCSD(T) on a cluster": -7.4, "HSE06-D3(BJ)": -6.1, "rev-vdW-DF2": -4.9, "RPBE": null, "ωB97M-V on a cluster": -6.8}, "spread_in_decades": 2.5}, {"celsius": 600, "log10_per_second": {"r²SCAN+rVV10": 1.1, "CCSD(T) on a cluster": -0.2, "HSE06-D3(BJ)": 0.6, "rev-vdW-DF2": 1.3, "RPBE": null, "ωB97M-V on a cluster": 0.2}, "spread_in_decades": 1.5}]}, {"of": "Backwards from the path's end over the saddle.", "rates": [{"celsius": 25, "log10_per_second": {"r²SCAN+rVV10": 3.2, "CCSD(T) on a cluster": 0.8, "HSE06-D3(BJ)": 3.0, "rev-vdW-DF2": 3.8, "RPBE": 2.0, "ωB97M-V on a cluster": 1.5}, "spread_in_decades": 3.0}, {"celsius": 250, "log10_per_second": {"r²SCAN+rVV10": 7.4, "CCSD(T) on a cluster": 6.0, "HSE06-D3(BJ)": 7.3, "rev-vdW-DF2": 7.7, "RPBE": 6.7, "ωB97M-V on a cluster": 6.4}, "spread_in_decades": 1.7}, {"celsius": 600, "log10_per_second": {"r²SCAN+rVV10": 9.7, "CCSD(T) on a cluster": 8.8, "HSE06-D3(BJ)": 9.6, "rev-vdW-DF2": 9.8, "RPBE": 9.3, "ωB97M-V on a cluster": 9.1}, "spread_in_decades": 1.0}]}]}, "notes": ["A separate search over sites and conformers found no product of this equation alone that lies more than 0.05 eV below this path's."], "states": {"about": "All of these are r²SCAN+rVV10's, unless a key names another method. An atom's number is its place in the cell, and a bonded neighbour is any atom within about 1.3 times the sum of the covalent radii, which at a saddle can be a mere contact. Energies count from the surface before the step, with any arriving gas far away. An imaginary wavenumber is from DFT's curvature along a direction that the optimiser's model gave, so its size is roughly a lower limit. Stiff vibrations are the harmonic ones above 1300 cm⁻¹, of the atoms around the reacting bonds alone. A slab's gap and edges are those of the whole thin slab at its k-points, surface states and underside included, so they aren't the material's own. Where a molecule has no bound empty level, its LUMO is a state of its box. The dipole is the whole cell's, and is positive where its positive end is on top. Bader's charges are from VASP's smooth valence density, in basins that critic2 found, and in tests lay up to 0.23 e from those of our DFT code (about 6% of Si's, and 10% of H's). ", "in_order": [{"state": "the surface before the step", "is": "a minimum", "lengths_Å": {"Si85–N99": 1.69}, "stiff_vibrations_per_cm": [3388], "bonded_neighbours_Å": {"Si85": "F157 1.61, N99 1.69, N94 1.70, N79 1.71", "N99": "H132 1.02, Si85 1.69, Si72 1.71"}, "bader_charges_e": {"Si85": 3.15, "N99": -2.03}, "gap_eV": {"r²SCAN+rVV10": 3.79, "HSE06-D3(BJ)": 4.23}, "band_edges_from_the_vacuum_eV": {"r²SCAN+rVV10": {"highest_filled": -4.36, "lowest_empty": -0.57}, "HSE06-D3(BJ)": {"highest_filled": -4.98, "lowest_empty": -0.75}}, "dipole_e_Å": 0.58, "angles_deg": {"Si85–N99–Si72": 125}}, {"state": "the arriving gas", "is": "a molecule of H₂O", "lengths_Å": {"O158–H159": 0.96}, "stiff_vibrations_per_cm": [1629, 3778, 3882], "bonded_neighbours_Å": {"O158": "H159 0.96, H160 0.96", "H159": "O158 0.96"}, "bader_charges_e": {"O158": -1.25, "H159": 0.62}, "homo_lumo_gap_eV": {"r²SCAN+rVV10": 7.19, "HSE06-D3(BJ)": 7.95}}, {"state": "the adsorbed complex", "is": "a minimum off the path, the lowest that was found with the gas whole, which may lie at another site", "energy_eV": -0.46, "lengths_Å": {"O158–H159": 0.97, "H159–F157": 1.93, "O158–H145": 2.23}, "stiff_vibrations_per_cm": [1623, 3362, 3657, 3839], "bonded_neighbours_Å": {"H145": "N139 1.01", "F157": "Si85 1.63", "O158": "H160 0.96, H159 0.97", "H159": "O158 0.97"}, "bader_charges_e": {"H145": 0.48, "F157": -0.87, "O158": -1.27, "H159": 0.65, "sum over the atoms from the gas": 0.0}, "gap_eV": {"r²SCAN+rVV10": 3.72, "HSE06-D3(BJ)": 4.16}, "dipole_e_Å": 0.63}, {"state": "the path's start", "is": "a minimum", "energy_eV": -0.37, "lengths_Å": {"Si85–O158": 4.09, "N99–H159": 3.47, "O158–H159": 0.97, "Si85–N99": 1.69}}, {"state": "the saddle", "is": "a saddle", "energy_eV": 1.3, "lengths_Å": {"Si85–O158": 1.9, "N99–H159": 1.32, "O158–H159": 1.15, "Si85–N99": 1.84}, "angles_deg": {"H159–O158–Si85": 75, "N99–Si85–O158": 74, "O158–H159–N99": 132, "Si85–N99–H159": 74}, "imaginary_wavenumber_per_cm": 956, "stiff_vibrations_per_cm": [1516, 1943, 3145, 3339], "bonded_neighbours_Å": {"Si85": "F157 1.67, N94 1.73, N79 1.75, N99 1.84, O158 1.90", "N99": "H132 1.02, H159 1.32, Si72 1.71, Si85 1.84", "O158": "H160 1.00, H159 1.15, Si85 1.90", "H159": "O158 1.15, N99 1.32"}, "bader_charges_e": {"Si85": 3.16, "N99": -1.93, "O158": -1.4, "H159": 0.58, "sum over the atoms from the gas": -0.17}, "gap_eV": {"r²SCAN+rVV10": 3.81, "HSE06-D3(BJ)": 4.27}, "dipole_e_Å": 0.53}, {"state": "the path's end", "is": "a minimum", "energy_eV": 0.59, "lengths_Å": {"Si85–O158": 1.73, "N99–H159": 1.03, "O158–H159": 2.0, "Si85–N99": 1.9}, "stiff_vibrations_per_cm": [1640, 3096, 3228, 3816], "bonded_neighbours_Å": {"Si85": "F157 1.71, O158 1.73, N94 1.75, N79 1.80, N99 1.90", "N99": "H159 1.03, H132 1.04, Si72 1.74, Si85 1.90", "O158": "H160 0.96, Si85 1.73", "H159": "N99 1.03"}, "bader_charges_e": {"Si85": 3.17, "N99": -1.81, "O158": -1.43, "H159": 0.5, "sum over the atoms from the gas": -0.3}, "gap_eV": {"r²SCAN+rVV10": 3.69, "HSE06-D3(BJ)": 4.15}, "dipole_e_Å": 0.63}]}, "structures": {"about": "Positions in Å of the reacting groups and the atoms that hold them, with the vacuum along +z. The minima and saddles are r²SCAN+rVV10's. The slab is periodic in its plane, so two bonded atoms may be printed a cell apart.", "the path's start": "Si72 -1.12 2.35 11.58; N79 1.92 1.36 11.56; Si85 1.52 2.17 13.01; N94 2.15 3.73 13.23; N99 -0.16 2.35 13.01; H132 -0.45 3.12 13.62; F157 2.02 1.35 14.31; O158 0.09 0.16 16.26; H159 -0.73 0.31 15.75; H160 0.79 0.42 15.65", "the saddle": "Si72 -1.14 2.39 11.55; N79 1.88 1.33 11.63; Si85 1.59 2.03 13.21; N94 2.16 3.67 13.28; N99 -0.18 2.45 12.96; H132 -0.53 3.15 13.61; F157 2.80 1.40 14.17; O158 0.61 0.79 14.26; H159 -0.17 1.30 13.61; H160 1.01 -0.07 13.95", "the path's end": "Si72 -1.17 2.39 11.50; N79 1.83 1.33 11.66; Si85 1.56 1.98 13.32; N94 2.15 3.63 13.30; N99 -0.23 2.47 12.97; H132 -0.40 3.38 13.45; F157 2.93 1.23 14.02; O158 0.78 1.36 14.74; H159 -0.79 1.89 13.61; H160 1.43 0.89 15.27"}, "run_times": ["search for the lowest product with the learned potential PET-MAD and D3(BJ), 2 runs (160 atoms): 440 to 632 s each on 16 vCPUs (AMD EPYC).", "search for the step's paths with the learned potential PET-MAD and D3(BJ) (160 atoms): 3,642 s on 16 vCPUs (AMD EPYC).", "starts for a second search with the learned potential PET-MAD and D3(BJ) (160 atoms): 627 s on 8 vCPUs (AMD EPYC).", "searches for saddles and their ends with a learned potential, and not DFT (160 atoms): 47 s on one shared H100.", "single points on a second search's paths with the learned potential PET-MAD and D3(BJ) (160 atoms): 127 s on 4 vCPUs (AMD EPYC).", "first guesses at the step's saddles with the learned potential PET-MAD and D3(BJ) (160 atoms): 635 s on 16 vCPUs (AMD EPYC).", "relaxations with a learned potential, and not DFT (160 atoms): 38 s on one shared H100.", "checks of the proposed structures with the learned potential PET-MAD and D3(BJ) (160 atoms): 29 s on 8 vCPUs (AMD EPYC).", "single points of a molecule or a capped cluster in HSE06-D3(BJ), ωB97M-V, r²SCAN+rVV10, in a triple-zeta basis, in PySCF, 5 runs (3 to 17 atoms): 12 to 91 s each on 8 vCPUs (AMD EPYC, Intel Xeon).", "CCSD(T) of a molecule or a capped cluster in a triple-zeta basis, with MP2 in a quadruple-zeta one, in PySCF, 2 runs (3 to 14 atoms): 6 to 117 s each on 8 vCPUs (AMD EPYC).", "CCSD(T) of a molecule or a capped cluster in a triple-zeta basis, with MP2 in a quadruple-zeta one, in PySCF, 3 runs (17 atoms): 215 to 239 s each on 16 vCPUs (AMD EPYC)."]}